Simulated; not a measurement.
{"formula": "Na2Sc2TeS6", "space_group": "C2/m", "property": "electric field gradients and quadrupole couplings", "method": {"name": "r²SCAN", "program": "dft", "known_error": "In our tests on 74 crystals, 83 quadrupole couplings of various elements lay typically 10% from the measured ones, and within 25% four times in five, though small ones can be far off."}, "notes": ["The gradients are for atoms at rest. Vzz is the tensor's principal value of largest size. A coupling is the size of eQVzz/h, for the isotope's tabulated quadrupole moment Q (Stone, IAEA, INDC(NDS)-0833, 2021). A site's number counts its element's sites in the structure's order.", "Spin–orbit coupling is left out, which can move the gradients at and beside Te. In our tests it moved some heavy elements' by next to nothing, and Bi's in Bi₂Se₃ by over half.", "The remaining notes are on the crystal's structure and ground state.", "The gap in r²SCAN is typically 20 to 30% too narrow, by our tests.", "With spin–orbit coupling a gap in r²SCAN is usually too narrow, so it needn't be nearer the real one than the gap without."], "structure": {"cell": {"a": 6.542, "b": 11.354, "c": 7.017, "beta": 107.53}, "sites": [["Na", "4g", 0, 0.1636, 0], ["Sc", "4h", 0, 0.3334, 0.5], ["Te", "2c", 0, 0, 0.5], ["S", "4i", 0.268, 0, 0.2832], ["S", "8j", 0.2373, 0.17, 0.7147]], "relaxed_in": "r²SCAN", "starting_structure": "a calculated one from the Alexandria database"}, "values": {"sites": {"Na": {"Vzz_1e21_V_per_m2": -0.33, "asymmetry": 0.57, "Vzz_axis": "along c", "isotope": "23Na", "quadrupole_coupling_size_MHz": 0.821, "highest_NQR_line_MHz": 0.432}, "Sc": {"Vzz_1e21_V_per_m2": 0.58, "asymmetry": 0.48, "isotope": "45Sc", "quadrupole_coupling_size_MHz": 3.1, "highest_NQR_line_MHz": 0.649}, "Te": {"Vzz_1e21_V_per_m2": -6.56, "asymmetry": 0.49}, "S1": {"Vzz_1e21_V_per_m2": 9.46, "asymmetry": 0.02, "isotope": "33S", "quadrupole_coupling_size_MHz": 15.9, "highest_NQR_line_MHz": 7.94}, "S2": {"Vzz_1e21_V_per_m2": 10.0, "asymmetry": 0.14, "isotope": "33S", "quadrupole_coupling_size_MHz": 16.9, "highest_NQR_line_MHz": 8.46}}}, "ground_state": {"method": "r²SCAN", "program": "dft", "energy_above_hull_meV_per_atom": 34, "magnetic_order": "none"}, "run_times": {"this_property": ["r²SCAN single point with electric field gradients (11 atoms, 160 k-points): 10 s on 4 vCPUs (AMD EPYC)."]}}